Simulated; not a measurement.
{"material": "amorphous InLuO₃ on GaN", "family": "amorphous insulators on GaN and silicon carbide", "design": {"channel": "GaN", "host": "Lu", "guest": "In", "share": 0.5, "nitrogen": 0}, "what": "one periodic stack of amorphous InLuO₃ and GaN(0001), with two interfaces", "formula": "Ga120In23Lu23H18N120O78", "method": "Quenched from the melt with the learned potential PET-MAD, and partly relaxed in r²SCAN with the channel's inner planes held. The barriers use this stack's line-up, HSE06 edges for the channel, and dielectric-dependent PBE0 edges for the vibrating glass. The channel is two mirrored halves, whose backs are capped with hydrogen and face each other across a gap.", "check_against_measurements": {"summary": "Barriers for holes were compared with 18 photoemission values from three groups, mostly of simple oxides on GaN. A change of insulator within one group's values was 0.63 eV off, against 1.03 eV for predicting no change, but among the metal oxides alone it was hardly better than predicting no change. Barriers for electrons failed the same check (1.6 eV off, no better than no change), and oxynitrides, the interface's own dipole and the other properties are unchecked.", "properties": {"barrier for holes": {"bar": "missed, with an error in a change of 0.63 eV, where 0.5 was allowed and predicting no change gives 1.03", "least_change_taken_as_resolved": "0.65 eV"}}, "failed": {"barrier for electrons": "an error in a change of 1.63 eV, against a bar of 0.50 and 1.60 for predicting no change"}}, "known_limit": "Against 12 measured cases on GaN and SiC, ten of this method's conduction edges were within about 0.8 eV, as often high as low. MgO's was about 3 eV too low, and that of an oxide of Al and Ti 1.5 eV too high. So a change in the barrier for electrons between insulators was no better than predicting none.", "caveats": ["By our own rule, a cell is partly crystallised if its cations' strongest Bragg peak is over half a perfect crystal's. Glassy ones have 0.15 to 0.4 of it, and some lie between.", "The hybrid's gaps of these glasses can miss those of real films by about 2 eV either way. Silica's is 9.9 eV against a measured 8.9 (Afanas'ev and Stesmans, 2000), and MgO's barriers on GaN are 2.3 eV for holes and 0.1 for electrons, against a measured 1.2 and 2.8 (Supardan and colleagues, 2019)."], "quench_ps": 13.8, "partly_crystallised": false, "strongest_bragg_peak_of_the_cations": 0.225, "barriers_ev": {"electrons": -0.535, "holes": 1.059}, "r2scan_gap_at_one_k_point_ev": 1.993, "largest_force_left_ev_angstrom": 0.211, "structure_from_learned_potential": {"lattice_angstrom": [[9.567, 5.524, 0.0], [-9.567, 5.524, 0.0], [0.0, 0.0, 47.563]], "sites_fractional": [["Ga", 0.9962, 0.498, 0.5895], ["Ga", 0.1618, 0.8307, 0.5915], ["Ga", 0.0046, 0.0043, 0.5909], ["Ga", 0.1657, 0.3357, 0.5904], ["Ga", 0.3348, 0.6701, 0.5903], ["Ga", 0.3309, 0.1679, 0.5905], ["Ga", 0.4998, 0.5023, 0.5913], ["Ga", 0.6679, 0.833, 0.5894], ["Ga", 0.4985, 0.0026, 0.5904], ["Ga", 0.6713, 0.332, 0.5872], ["Ga", 0.83, 0.6661, 0.5884], ["Ga", 0.8325, 0.1625, 0.5904], ["N", 0.165, 0.6662, 0.5772], ["N", 0.3288, 0.9994, 0.5773], ["N", 0.1686, 0.1709, 0.5764], ["N", 0.334, 0.5023, 0.577], ["N", 0.5015, 0.836, 0.5769], ["N", 0.5006, 0.3337, 0.5775], ["N", 0.6629, 0.6659, 0.5759], ["N", 0.8351, 0.9986, 0.5767], ["N", 0.667, 0.1626, 0.5757], ["N", 0.834, 0.501, 0.5751], ["N", 0.9994, 0.8353, 0.5768], ["N", 0.9972, 0.3317, 0.5766], ["Ga", 0.1666, 0.667, 0.5358], ["Ga", 0.3325, 0.9998, 0.5359], ["Ga", 0.1669, 0.1672, 0.5355], ["Ga", 0.3336, 0.5003, 0.5358], ["Ga", 0.5002, 0.8337, 0.5356], ["Ga", 0.4995, 0.3335, 0.5357], ["Ga", 0.6657, 0.6663, 0.5352], ["Ga", 0.8339, 0.9999, 0.5356], ["Ga", 0.6668, 0.1653, 0.535], ["Ga", 0.834, 0.5004, 0.5346], ["Ga", 0.0006, 0.8342, 0.5357], ["Ga", 0.9996, 0.3329, 0.5356], ["N", 0.0, 0.5, 0.5218], ["N", 0.1667, 0.8333, 0.5218], ["N", 0.0, 0.0, 0.5218], ["N", 0.1667, 0.3333, 0.5218], ["N", 0.3333, 0.6667, 0.5218], ["N", 0.3333, 0.1667, 0.5218], ["N", 0.5, 0.5, 0.5218], ["N", 0.6667, 0.8333, 0.5218], ["N", 0.5, 0.0, 0.5218], ["N", 0.6667, 0.3333, 0.5218], ["N", 0.8333, 0.6667, 0.5218], ["N", 0.8333, 0.1667, 0.5218], ["Ga", 0.0, 0.5, 0.4807], ["Ga", 0.1667, 0.8333, 0.4807], ["Ga", 0.0, 0.0, 0.4807], ["Ga", 0.1667, 0.3333, 0.4807], ["Ga", 0.3333, 0.6667, 0.4807], ["Ga", 0.3333, 0.1667, 0.4807], ["Ga", 0.5, 0.5, 0.4807], ["Ga", 0.6667, 0.8333, 0.4807], ["Ga", 0.5, 0.0, 0.4807], ["Ga", 0.6667, 0.3333, 0.4807], ["Ga", 0.8333, 0.6667, 0.4807], ["Ga", 0.8333, 0.1667, 0.4807], ["N", 0.1667, 0.6667, 0.4672], ["N", 0.3333, 1.0, 0.4672], ["N", 0.1667, 0.1667, 0.4672], ["N", 0.3333, 0.5, 0.4672], ["N", 0.5, 0.8333, 0.4672], ["N", 0.5, 0.3333, 0.4672], ["N", 0.6667, 0.6667, 0.4672], ["N", 0.8333, 1.0, 0.4672], ["N", 0.6667, 0.1667, 0.4672], ["N", 0.8333, 0.5, 0.4672], ["N", 0.0, 0.8333, 0.4672], ["N", 1.0, 0.3333, 0.4672], ["Ga", 0.1667, 0.6667, 0.4261], ["Ga", 0.3333, 1.0, 0.4261], ["Ga", 0.1667, 0.1667, 0.4261], ["Ga", 0.3333, 0.5, 0.4261], ["Ga", 0.5, 0.8333, 0.4261], ["Ga", 0.5, 0.3333, 0.4261], ["Ga", 0.6667, 0.6667, 0.4261], ["Ga", 0.8333, 1.0, 0.4261], ["Ga", 0.6667, 0.1667, 0.4261], ["Ga", 0.8333, 0.5, 0.4261], ["Ga", 0.0, 0.8333, 0.4261], ["Ga", 1.0, 0.3333, 0.4261], ["N", 0.0, 0.5, 0.4126], ["N", 0.1667, 0.8333, 0.4126], ["N", 0.0, 0.0, 0.4126], ["N", 0.1667, 0.3333, 0.4126], ["N", 0.3333, 0.6667, 0.4126], ["N", 0.3333, 0.1667, 0.4126], ["N", 0.5, 0.5, 0.4126], ["N", 0.6667, 0.8333, 0.4126], ["N", 0.5, 0.0, 0.4126], ["N", 0.6667, 0.3333, 0.4126], ["N", 0.8333, 0.6667, 0.4126], ["N", 0.8333, 0.1667, 0.4126], ["Ga", 0.0, 0.5, 0.3715], ["Ga", 0.1667, 0.8333, 0.3715], ["Ga", 0.0, 0.0, 0.3715], ["Ga", 0.1667, 0.3333, 0.3715], ["Ga", 0.3333, 0.6667, 0.3715], ["Ga", 0.3333, 0.1667, 0.3715], ["Ga", 0.5, 0.5, 0.3715], ["Ga", 0.6667, 0.8333, 0.3715], ["Ga", 0.5, 0.0, 0.3715], ["Ga", 0.6667, 0.3333, 0.3715], ["Ga", 0.8333, 0.6667, 0.3715], ["Ga", 0.8333, 0.1667, 0.3715], ["N", 0.1667, 0.6667, 0.358], ["N", 0.3333, 1.0, 0.358], ["N", 0.1667, 0.1667, 0.358], ["N", 0.3333, 0.5, 0.358], ["N", 0.5, 0.8333, 0.358], ["N", 0.5, 0.3333, 0.358], ["N", 0.6667, 0.6667, 0.358], ["N", 0.8333, 1.0, 0.358], ["N", 0.6667, 0.1667, 0.358], ["N", 0.8333, 0.5, 0.358], ["N", 0.0, 0.8333, 0.358], ["N", 1.0, 0.3333, 0.358], ["H", 0.3333, 1.0, 0.3366], ["H", 0.1667, 0.1667, 0.3366], ["H", 0.3333, 0.5, 0.3366], ["H", 0.5, 0.8333, 0.3366], ["H", 0.6667, 0.6667, 0.3366], ["H", 0.6667, 0.1667, 0.3366], ["H", 0.8333, 0.5, 0.3366], ["H", 0.0, 0.8333, 0.3366], ["H", 1.0, 0.3333, 0.3366], ["Ga", 0.001, 0.5035, 0.0003], ["Ga", 0.1621, 0.8338, 0.9987], ["Ga", 0.0005, 0.0008, 0.0], ["Ga", 0.1651, 0.3346, 0.9996], ["Ga", 0.3317, 0.6677, 0.999], ["Ga", 0.333, 0.1697, 0.0002], ["Ga", 0.5009, 0.5024, 0.9994], ["Ga", 0.6692, 0.8349, 0.0011], ["Ga", 0.5004, 0.0005, 0.0011], ["Ga", 0.6659, 0.334, 0.9999], ["Ga", 0.8333, 0.6669, 0.0001], ["Ga", 0.8338, 0.1704, 0.0009], ["N", 0.1676, 0.6709, 0.013], ["N", 0.3315, 0.001, 0.0127], ["N", 0.1665, 0.1689, 0.0132], ["N", 0.3336, 0.502, 0.0128], ["N", 0.4989, 0.8323, 0.0134], ["N", 0.4997, 0.3352, 0.0133], ["N", 0.6661, 0.6666, 0.0135], ["N", 0.8347, 0.0036, 0.0138], ["N", 0.6656, 0.1675, 0.0137], ["N", 0.8332, 0.5003, 0.0137], ["N", 0.9987, 0.8337, 0.0138], ["N", 0.0012, 0.3363, 0.0137], ["Ga", 0.1671, 0.6676, 0.0542], ["Ga", 0.3326, 0.9999, 0.0542], ["Ga", 0.1666, 0.1671, 0.0543], ["Ga", 0.3336, 0.5004, 0.0541], ["Ga", 0.4996, 0.8327, 0.0545], ["Ga", 0.5002, 0.3337, 0.0544], ["Ga", 0.6666, 0.6663, 0.0545], ["Ga", 0.8339, 0.0006, 0.0546], ["Ga", 0.6667, 0.167, 0.0547], ["Ga", 0.8335, 0.5001, 0.0545], ["Ga", 0.0, 0.8333, 0.0545], ["Ga", 0.0006, 0.3339, 0.0546], ["N", 0.0, 0.5, 0.0681], ["N", 0.1667, 0.8333, 0.0681], ["N", 0.0, 0.0, 0.0681], ["N", 0.1667, 0.3333, 0.0681], ["N", 0.3333, 0.6667, 0.0681], ["N", 0.3333, 0.1667, 0.0681], ["N", 0.5, 0.5, 0.0681], ["N", 0.6667, 0.8333, 0.0681], ["N", 0.5, 0.0, 0.0681], ["N", 0.6667, 0.3333, 0.0681], ["N", 0.8333, 0.6667, 0.0681], ["N", 0.8333, 0.1667, 0.0681], ["Ga", 0.0, 0.5, 0.1092], ["Ga", 0.1667, 0.8333, 0.1092], ["Ga", 0.0, 0.0, 0.1092], ["Ga", 0.1667, 0.3333, 0.1092], ["Ga", 0.3333, 0.6667, 0.1092], ["Ga", 0.3333, 0.1667, 0.1092], ["Ga", 0.5, 0.5, 0.1092], ["Ga", 0.6667, 0.8333, 0.1092], ["Ga", 0.5, 0.0, 0.1092], ["Ga", 0.6667, 0.3333, 0.1092], ["Ga", 0.8333, 0.6667, 0.1092], ["Ga", 0.8333, 0.1667, 0.1092], ["N", 0.1667, 0.6667, 0.1227], ["N", 0.3333, 1.0, 0.1227], ["N", 0.1667, 0.1667, 0.1227], ["N", 0.3333, 0.5, 0.1227], ["N", 0.5, 0.8333, 0.1227], ["N", 0.5, 0.3333, 0.1227], ["N", 0.6667, 0.6667, 0.1227], ["N", 0.8333, 1.0, 0.1227], ["N", 0.6667, 0.1667, 0.1227], ["N", 0.8333, 0.5, 0.1227], ["N", 0.0, 0.8333, 0.1227], ["N", 1.0, 0.3333, 0.1227], ["Ga", 0.1667, 0.6667, 0.1638], ["Ga", 0.3333, 1.0, 0.1638], ["Ga", 0.1667, 0.1667, 0.1638], ["Ga", 0.3333, 0.5, 0.1638], ["Ga", 0.5, 0.8333, 0.1638], ["Ga", 0.5, 0.3333, 0.1638], ["Ga", 0.6667, 0.6667, 0.1638], ["Ga", 0.8333, 1.0, 0.1638], ["Ga", 0.6667, 0.1667, 0.1638], ["Ga", 0.8333, 0.5, 0.1638], ["Ga", 0.0, 0.8333, 0.1638], ["Ga", 1.0, 0.3333, 0.1638], ["N", 0.0, 0.5, 0.1773], ["N", 0.1667, 0.8333, 0.1773], ["N", 0.0, 0.0, 0.1773], ["N", 0.1667, 0.3333, 0.1773], ["N", 0.3333, 0.6667, 0.1773], ["N", 0.3333, 0.1667, 0.1773], ["N", 0.5, 0.5, 0.1773], ["N", 0.6667, 0.8333, 0.1773], ["N", 0.5, 0.0, 0.1773], ["N", 0.6667, 0.3333, 0.1773], ["N", 0.8333, 0.6667, 0.1773], ["N", 0.8333, 0.1667, 0.1773], ["Ga", 0.0, 0.5, 0.2184], ["Ga", 0.1667, 0.8333, 0.2184], ["Ga", 0.0, 0.0, 0.2184], ["Ga", 0.1667, 0.3333, 0.2184], ["Ga", 0.3333, 0.6667, 0.2184], ["Ga", 0.3333, 0.1667, 0.2184], ["Ga", 0.5, 0.5, 0.2184], ["Ga", 0.6667, 0.8333, 0.2184], ["Ga", 0.5, 0.0, 0.2184], ["Ga", 0.6667, 0.3333, 0.2184], ["Ga", 0.8333, 0.6667, 0.2184], ["Ga", 0.8333, 0.1667, 0.2184], ["N", 0.1667, 0.6667, 0.2319], ["N", 0.3333, 1.0, 0.2319], ["N", 0.1667, 0.1667, 0.2319], ["N", 0.3333, 0.5, 0.2319], ["N", 0.5, 0.8333, 0.2319], ["N", 0.5, 0.3333, 0.2319], ["N", 0.6667, 0.6667, 0.2319], ["N", 0.8333, 1.0, 0.2319], ["N", 0.6667, 0.1667, 0.2319], ["N", 0.8333, 0.5, 0.2319], ["N", 0.0, 0.8333, 0.2319], ["N", 1.0, 0.3333, 0.2319], ["H", 0.3333, 1.0, 0.2533], ["H", 0.1667, 0.1667, 0.2533], ["H", 0.3333, 0.5, 0.2533], ["H", 0.5, 0.8333, 0.2533], ["H", 0.6667, 0.6667, 0.2533], ["H", 0.6667, 0.1667, 0.2533], ["H", 0.8333, 0.5, 0.2533], ["H", 0.0, 0.8333, 0.2533], ["H", 1.0, 0.3333, 0.2533], ["O", 0.7834, 0.4443, 0.9093], ["O", 0.9862, 0.4923, 0.6291], ["Lu", 0.3977, 0.7808, 0.8279], ["O", 0.685, 0.5439, 0.8499], ["O", 0.6602, 0.2394, 0.8617], ["Lu", 0.3614, 0.603, 0.771], ["In", 0.6394, 0.3696, 0.7078], ["O", 0.8389, 0.1834, 0.9618], ["O", 0.6857, 0.9737, 0.6839], ["O", 0.5157, 0.6875, 0.679], ["Lu", 0.9691, 0.825, 0.9337], ["O", 0.8342, 0.3053, 0.6938], ["O", 0.4773, 0.356, 0.9032], ["O", 0.8098, 0.8769, 0.8036], ["Lu", 0.7359, 0.8384, 0.7579], ["Lu", 0.8961, 0.2911, 0.8692], ["In", 0.2308, 0.5039, 0.8683], ["In", 0.3989, 0.5367, 0.7079], ["O", 0.9943, 0.9953, 0.9616], ["O", 0.4772, 0.415, 0.722], ["O", 0.1646, 0.3475, 0.6289], ["O", 0.6734, 0.8485, 0.9625], ["O", 0.0818, 0.5928, 0.6785], ["O", 0.3987, 0.4941, 0.8434], ["O", 0.6478, 0.5737, 0.7832], ["O", 0.5277, 0.7592, 0.7979], ["In", 0.6695, 0.6598, 0.6556], ["O", 0.1978, 0.0448, 0.6843], ["Lu", 0.2075, 0.8936, 0.8665], ["O", 0.8766, 0.8099, 0.6727], ["Lu", 0.6318, 0.6686, 0.8205], ["O", 0.7127, 0.4988, 0.6734], ["Lu", 0.1649, 0.1982, 0.6587], ["O", 0.9375, 0.2249, 0.7927], ["In", 0.0625, 0.4651, 0.7116], ["O", 0.1453, 0.8239, 0.6309], ["Lu", 0.2764, 0.2651, 0.8309], ["O", 0.6711, 0.3375, 0.9613], ["O", 0.6599, 0.1581, 0.7972], ["Lu", 0.9683, 0.6785, 0.6555], ["O", 0.6734, 0.9773, 0.9121], ["In", 0.1674, 0.5034, 0.938], ["O", 0.1335, 0.8561, 0.7245], ["Lu", 0.045, 0.6195, 0.819], ["In", 0.1822, 0.5223, 0.6502], ["In", 0.7738, 0.0562, 0.8109], ["O", 0.1358, 0.112, 0.8017], ["O", 0.9136, 0.4793, 0.8518], ["O", 0.3937, 0.9076, 0.6869], ["O", 0.9826, 0.1028, 0.6856], ["O", 0.8058, 0.0771, 0.8529], ["Lu", 0.514, 0.8392, 0.9394], ["O", 0.3335, 0.5198, 0.9068], ["O", 0.4799, 0.9978, 0.6288], ["Lu", 0.3328, 0.035, 0.7173], ["Lu", 0.6854, 0.3674, 0.8268], ["O", 0.2258, 0.6853, 0.8564], ["O", 0.0295, 0.7496, 0.7832], ["O", 0.1508, 0.8494, 0.9596], ["O", 0.6711, 0.8298, 0.6294], ["In", 0.8663, 0.6061, 0.879], ["O", 0.3314, 0.6713, 0.9594], ["O", 0.0935, 0.3204, 0.8512], ["O", 0.5079, 0.4968, 0.6305], ["O", 0.3707, 0.996, 0.9013], ["In", 0.8436, 0.3485, 0.9392], ["Lu", 0.51, 0.8537, 0.6537], ["In", 0.6759, 0.5054, 0.9378], ["Lu", 0.8395, 0.3128, 0.7671], ["O", 0.924, 0.9646, 0.9067], ["O", 0.6981, 0.0085, 0.7437], ["O", 0.3318, 0.1755, 0.6308], ["O", 0.3872, 0.9056, 0.7518], ["O", 0.9907, 0.2904, 0.7382], ["O", 0.0474, 0.7719, 0.897], ["Lu", 0.4775, 0.3646, 0.7663], ["In", 0.0838, 0.2065, 0.7676], ["O", 0.7286, 0.6649, 0.9049], ["O", 0.0099, 0.508, 0.9616], ["O", 0.8156, 0.6505, 0.6261], ["O", 0.0248, 0.0375, 0.6291], ["O", 0.4719, 0.2811, 0.8104], ["Lu", 0.5338, 0.334, 0.6477], ["In", 0.3328, 0.0055, 0.9432], ["O", 0.9605, 0.0196, 0.7452], ["O", 0.6856, 0.3712, 0.7492], ["O", 0.5018, 0.4925, 0.9599], ["O", 0.0237, 0.7883, 0.8392], ["In", 0.8303, 0.3095, 0.6505], ["O", 0.3814, 0.149, 0.7559], ["Lu", 0.3116, 0.9904, 0.6533], ["O", 0.0056, 0.3728, 0.9087], ["In", 0.1717, 0.7353, 0.7523], ["O", 0.4906, 0.9868, 0.9619], ["O", 0.2624, 0.6081, 0.732], ["O", 0.8276, 0.1459, 0.6296], ["In", 0.4784, 0.1919, 0.8807], ["O", 0.2342, 0.6572, 0.7961], ["O", 0.8558, 0.4658, 0.797], ["In", 0.7573, 0.9131, 0.8805], ["Lu", 0.8344, 0.5963, 0.7609], ["Lu", 0.3368, 0.3399, 0.937], ["O", 0.3418, 0.6849, 0.6291], ["O", 0.2838, 0.1228, 0.8602], ["In", 0.0163, 0.9044, 0.8052], ["O", 0.4873, 0.2016, 0.6846], ["O", 0.529, 0.7063, 0.7401], ["O", 0.1774, 0.3446, 0.9605], ["O", 0.9824, 0.5358, 0.745], ["In", 0.8458, 0.0259, 0.9408], ["In", 0.4425, 0.0663, 0.7884], ["In", 0.9906, 0.9138, 0.7101], ["O", 0.2094, 0.4116, 0.6854], ["In", 0.8446, 0.1239, 0.7119], ["O", 0.587, 0.7577, 0.859], ["In", 0.8452, 0.9828, 0.6529], ["Lu", 0.5142, 0.8711, 0.7197], ["O", 0.6787, 0.3119, 0.6257], ["Lu", 0.5365, 0.5529, 0.8812], ["O", 0.2912, 0.3834, 0.7755], ["O", 0.833, 0.6664, 0.9616], ["O", 0.359, 0.943, 0.8245], ["O", 0.8243, 0.7429, 0.7347], ["O", 0.3345, 0.1758, 0.9604]]}, "structure_after_r2scan": {"lattice_angstrom": [[9.567, 5.524, 0.0], [-9.567, 5.524, 0.0], [0.0, 0.0, 47.563]], "sites_fractional": [["Ga", 0.9974, 0.4963, 0.5891], ["Ga", 0.1626, 0.8285, 0.5915], ["Ga", 0.0059, 0.0023, 0.5907], ["Ga", 0.1666, 0.3327, 0.5902], ["Ga", 0.3356, 0.6675, 0.5897], ["Ga", 0.3324, 0.1662, 0.5906], ["Ga", 0.5014, 0.5004, 0.5915], ["Ga", 0.6699, 0.8305, 0.5891], ["Ga", 0.5002, 0.0006, 0.5896], ["Ga", 0.6715, 0.3302, 0.5868], ["Ga", 0.8317, 0.6642, 0.5881], ["Ga", 0.8342, 0.1605, 0.5902], ["N", 0.1663, 0.6648, 0.577], ["N", 0.3298, 0.9977, 0.5773], ["N", 0.1699, 0.1688, 0.5764], ["N", 0.3353, 0.4997, 0.577], ["N", 0.503, 0.8337, 0.5767], ["N", 0.5011, 0.3321, 0.5773], ["N", 0.6642, 0.6634, 0.5758], ["N", 0.8367, 0.9969, 0.5765], ["N", 0.6688, 0.1613, 0.5755], ["N", 0.8349, 0.4989, 0.5749], ["N", 0.0011, 0.8338, 0.5767], ["N", 0.9987, 0.33, 0.5764], ["Ga", 0.1666, 0.6669, 0.5357], ["Ga", 0.3323, 0.9996, 0.5359], ["Ga", 0.1671, 0.167, 0.5355], ["Ga", 0.3339, 0.4999, 0.5358], ["Ga", 0.5005, 0.8335, 0.5355], ["Ga", 0.4994, 0.3334, 0.5357], ["Ga", 0.6658, 0.6659, 0.5351], ["Ga", 0.8341, 0.9998, 0.5355], ["Ga", 0.6671, 0.1652, 0.5349], ["Ga", 0.834, 0.5003, 0.5345], ["Ga", 0.0008, 0.8341, 0.5357], ["Ga", 0.9998, 0.3327, 0.5355], ["N", 0.0, 0.5, 0.5218], ["N", 0.1667, 0.8333, 0.5218], ["N", 0.0, 0.0, 0.5218], ["N", 0.1667, 0.3333, 0.5218], ["N", 0.3333, 0.6667, 0.5218], ["N", 0.3333, 0.1667, 0.5218], ["N", 0.5, 0.5, 0.5218], ["N", 0.6667, 0.8333, 0.5218], ["N", 0.5, 0.0, 0.5218], ["N", 0.6667, 0.3333, 0.5218], ["N", 0.8333, 0.6667, 0.5218], ["N", 0.8333, 0.1667, 0.5218], ["Ga", 0.0, 0.5, 0.4807], ["Ga", 0.1667, 0.8333, 0.4807], ["Ga", 0.0, 0.0, 0.4807], ["Ga", 0.1667, 0.3333, 0.4807], ["Ga", 0.3333, 0.6667, 0.4807], ["Ga", 0.3333, 0.1667, 0.4807], ["Ga", 0.5, 0.5, 0.4807], ["Ga", 0.6667, 0.8333, 0.4807], ["Ga", 0.5, 0.0, 0.4807], ["Ga", 0.6667, 0.3333, 0.4807], ["Ga", 0.8333, 0.6667, 0.4807], ["Ga", 0.8333, 0.1667, 0.4807], ["N", 0.1667, 0.6667, 0.4672], ["N", 0.3333, 1.0, 0.4672], ["N", 0.1667, 0.1667, 0.4672], ["N", 0.3333, 0.5, 0.4672], ["N", 0.5, 0.8333, 0.4672], ["N", 0.5, 0.3333, 0.4672], ["N", 0.6667, 0.6667, 0.4672], ["N", 0.8333, 1.0, 0.4672], ["N", 0.6667, 0.1667, 0.4672], ["N", 0.8333, 0.5, 0.4672], ["N", 0.0, 0.8333, 0.4672], ["N", 1.0, 0.3333, 0.4672], ["Ga", 0.1667, 0.6667, 0.4261], ["Ga", 0.3333, 1.0, 0.4261], ["Ga", 0.1667, 0.1667, 0.4261], ["Ga", 0.3333, 0.5, 0.4261], ["Ga", 0.5, 0.8333, 0.4261], ["Ga", 0.5, 0.3333, 0.4261], ["Ga", 0.6667, 0.6667, 0.4261], ["Ga", 0.8333, 1.0, 0.4261], ["Ga", 0.6667, 0.1667, 0.4261], ["Ga", 0.8333, 0.5, 0.4261], ["Ga", 0.0, 0.8333, 0.4261], ["Ga", 1.0, 0.3333, 0.4261], ["N", 0.0, 0.5, 0.4126], ["N", 0.1667, 0.8333, 0.4126], ["N", 0.0, 0.0, 0.4126], ["N", 0.1667, 0.3333, 0.4126], ["N", 0.3333, 0.6667, 0.4126], ["N", 0.3333, 0.1667, 0.4126], ["N", 0.5, 0.5, 0.4126], ["N", 0.6667, 0.8333, 0.4126], ["N", 0.5, 0.0, 0.4126], ["N", 0.6667, 0.3333, 0.4126], ["N", 0.8333, 0.6667, 0.4126], ["N", 0.8333, 0.1667, 0.4126], ["Ga", 0.0, 0.5, 0.3715], ["Ga", 0.1667, 0.8333, 0.3715], ["Ga", 0.0, 0.0, 0.3715], ["Ga", 0.1667, 0.3333, 0.3715], ["Ga", 0.3333, 0.6667, 0.3715], ["Ga", 0.3333, 0.1667, 0.3715], ["Ga", 0.5, 0.5, 0.3715], ["Ga", 0.6667, 0.8333, 0.3715], ["Ga", 0.5, 0.0, 0.3715], ["Ga", 0.6667, 0.3333, 0.3715], ["Ga", 0.8333, 0.6667, 0.3715], ["Ga", 0.8333, 0.1667, 0.3715], ["N", 0.1667, 0.6667, 0.358], ["N", 0.3333, 1.0, 0.358], ["N", 0.1667, 0.1667, 0.358], ["N", 0.3333, 0.5, 0.358], ["N", 0.5, 0.8333, 0.358], ["N", 0.5, 0.3333, 0.358], ["N", 0.6667, 0.6667, 0.358], ["N", 0.8333, 1.0, 0.358], ["N", 0.6667, 0.1667, 0.358], ["N", 0.8333, 0.5, 0.358], ["N", 0.0, 0.8333, 0.358], ["N", 1.0, 0.3333, 0.358], ["H", 0.3333, 1.0, 0.3366], ["H", 0.1667, 0.1667, 0.3366], ["H", 0.3333, 0.5, 0.3366], ["H", 0.5, 0.8333, 0.3366], ["H", 0.6667, 0.6667, 0.3366], ["H", 0.6667, 0.1667, 0.3366], ["H", 0.8333, 0.5, 0.3366], ["H", 0.0, 0.8333, 0.3366], ["H", 1.0, 0.3333, 0.3366], ["Ga", 0.0014, 0.5042, 0.0008], ["Ga", 0.1617, 0.8337, 0.9989], ["Ga", 1.0, 0.0006, 0.0001], ["Ga", 0.1653, 0.335, 0.9999], ["Ga", 0.3326, 0.669, 0.9994], ["Ga", 0.3327, 0.1703, 0.0004], ["Ga", 0.5007, 0.5025, 0.9994], ["Ga", 0.6681, 0.8351, 0.0006], ["Ga", 0.5004, 0.0013, 0.0013], ["Ga", 0.6658, 0.3339, 0.0002], ["Ga", 0.8325, 0.666, 0.9998], ["Ga", 0.8339, 0.1702, 0.0014], ["N", 0.1683, 0.6716, 0.0132], ["N", 0.3311, 0.0014, 0.0128], ["N", 0.166, 0.1688, 0.0134], ["N", 0.334, 0.5028, 0.0129], ["N", 0.4995, 0.8334, 0.0136], ["N", 0.4997, 0.3354, 0.0134], ["N", 0.6663, 0.6674, 0.0132], ["N", 0.834, 0.0028, 0.0138], ["N", 0.6658, 0.1678, 0.014], ["N", 0.8331, 0.5005, 0.0138], ["N", 0.9978, 0.8331, 0.0137], ["N", 0.0013, 0.3367, 0.014], ["Ga", 0.1673, 0.6678, 0.0543], ["Ga", 0.3325, 0.9999, 0.0542], ["Ga", 0.1664, 0.167, 0.0544], ["Ga", 0.3337, 0.5006, 0.0541], ["Ga", 0.4997, 0.8328, 0.0545], ["Ga", 0.5001, 0.3338, 0.0544], ["Ga", 0.6667, 0.6665, 0.0543], ["Ga", 0.8336, 0.0003, 0.0546], ["Ga", 0.6667, 0.1671, 0.0548], ["Ga", 0.8334, 0.5002, 0.0545], ["Ga", 0.9997, 0.833, 0.0544], ["Ga", 0.0006, 0.334, 0.0547], ["N", 0.0, 0.5, 0.0681], ["N", 0.1667, 0.8333, 0.0681], ["N", 0.0, 0.0, 0.0681], ["N", 0.1667, 0.3333, 0.0681], ["N", 0.3333, 0.6667, 0.0681], ["N", 0.3333, 0.1667, 0.0681], ["N", 0.5, 0.5, 0.0681], ["N", 0.6667, 0.8333, 0.0681], ["N", 0.5, 0.0, 0.0681], ["N", 0.6667, 0.3333, 0.0681], ["N", 0.8333, 0.6667, 0.0681], ["N", 0.8333, 0.1667, 0.0681], ["Ga", 0.0, 0.5, 0.1092], ["Ga", 0.1667, 0.8333, 0.1092], ["Ga", 0.0, 0.0, 0.1092], ["Ga", 0.1667, 0.3333, 0.1092], ["Ga", 0.3333, 0.6667, 0.1092], ["Ga", 0.3333, 0.1667, 0.1092], ["Ga", 0.5, 0.5, 0.1092], ["Ga", 0.6667, 0.8333, 0.1092], ["Ga", 0.5, 0.0, 0.1092], ["Ga", 0.6667, 0.3333, 0.1092], ["Ga", 0.8333, 0.6667, 0.1092], ["Ga", 0.8333, 0.1667, 0.1092], ["N", 0.1667, 0.6667, 0.1227], ["N", 0.3333, 1.0, 0.1227], ["N", 0.1667, 0.1667, 0.1227], ["N", 0.3333, 0.5, 0.1227], ["N", 0.5, 0.8333, 0.1227], ["N", 0.5, 0.3333, 0.1227], ["N", 0.6667, 0.6667, 0.1227], ["N", 0.8333, 1.0, 0.1227], ["N", 0.6667, 0.1667, 0.1227], ["N", 0.8333, 0.5, 0.1227], ["N", 0.0, 0.8333, 0.1227], ["N", 1.0, 0.3333, 0.1227], ["Ga", 0.1667, 0.6667, 0.1638], ["Ga", 0.3333, 1.0, 0.1638], ["Ga", 0.1667, 0.1667, 0.1638], ["Ga", 0.3333, 0.5, 0.1638], ["Ga", 0.5, 0.8333, 0.1638], ["Ga", 0.5, 0.3333, 0.1638], ["Ga", 0.6667, 0.6667, 0.1638], ["Ga", 0.8333, 1.0, 0.1638], ["Ga", 0.6667, 0.1667, 0.1638], ["Ga", 0.8333, 0.5, 0.1638], ["Ga", 0.0, 0.8333, 0.1638], ["Ga", 1.0, 0.3333, 0.1638], ["N", 0.0, 0.5, 0.1773], ["N", 0.1667, 0.8333, 0.1773], ["N", 0.0, 0.0, 0.1773], ["N", 0.1667, 0.3333, 0.1773], ["N", 0.3333, 0.6667, 0.1773], ["N", 0.3333, 0.1667, 0.1773], ["N", 0.5, 0.5, 0.1773], ["N", 0.6667, 0.8333, 0.1773], ["N", 0.5, 0.0, 0.1773], ["N", 0.6667, 0.3333, 0.1773], ["N", 0.8333, 0.6667, 0.1773], ["N", 0.8333, 0.1667, 0.1773], ["Ga", 0.0, 0.5, 0.2184], ["Ga", 0.1667, 0.8333, 0.2184], ["Ga", 0.0, 0.0, 0.2184], ["Ga", 0.1667, 0.3333, 0.2184], ["Ga", 0.3333, 0.6667, 0.2184], ["Ga", 0.3333, 0.1667, 0.2184], ["Ga", 0.5, 0.5, 0.2184], ["Ga", 0.6667, 0.8333, 0.2184], ["Ga", 0.5, 0.0, 0.2184], ["Ga", 0.6667, 0.3333, 0.2184], ["Ga", 0.8333, 0.6667, 0.2184], ["Ga", 0.8333, 0.1667, 0.2184], ["N", 0.1667, 0.6667, 0.2319], ["N", 0.3333, 1.0, 0.2319], ["N", 0.1667, 0.1667, 0.2319], ["N", 0.3333, 0.5, 0.2319], ["N", 0.5, 0.8333, 0.2319], ["N", 0.5, 0.3333, 0.2319], ["N", 0.6667, 0.6667, 0.2319], ["N", 0.8333, 1.0, 0.2319], ["N", 0.6667, 0.1667, 0.2319], ["N", 0.8333, 0.5, 0.2319], ["N", 0.0, 0.8333, 0.2319], ["N", 1.0, 0.3333, 0.2319], ["H", 0.3333, 1.0, 0.2533], ["H", 0.1667, 0.1667, 0.2533], ["H", 0.3333, 0.5, 0.2533], ["H", 0.5, 0.8333, 0.2533], ["H", 0.6667, 0.6667, 0.2533], ["H", 0.6667, 0.1667, 0.2533], ["H", 0.8333, 0.5, 0.2533], ["H", 0.0, 0.8333, 0.2533], ["H", 1.0, 0.3333, 0.2533], ["O", 0.7827, 0.4312, 0.9085], ["O", 0.9882, 0.4887, 0.6285], ["Lu", 0.4145, 0.7757, 0.8279], ["O", 0.6775, 0.5437, 0.8498], ["O", 0.6603, 0.2424, 0.8594], ["Lu", 0.3733, 0.5951, 0.7705], ["In", 0.6637, 0.3557, 0.7058], ["O", 0.8388, 0.1817, 0.9625], ["O", 0.6913, 0.9707, 0.6811], ["O", 0.524, 0.6858, 0.6798], ["Lu", 0.9667, 0.8229, 0.9341], ["O", 0.8283, 0.2979, 0.6927], ["O", 0.4834, 0.3569, 0.9042], ["O", 0.835, 0.8939, 0.8042], ["Lu", 0.7466, 0.8251, 0.7584], ["Lu", 0.8793, 0.3063, 0.8725], ["In", 0.2172, 0.493, 0.8693], ["In", 0.4139, 0.523, 0.7075], ["O", 0.9898, 0.9914, 0.9618], ["O", 0.4996, 0.404, 0.7182], ["O", 0.1669, 0.3396, 0.6287], ["O", 0.6677, 0.8498, 0.962], ["O", 0.0837, 0.5765, 0.6781], ["O", 0.371, 0.4605, 0.8478], ["O", 0.6829, 0.5845, 0.7835], ["O", 0.5377, 0.7374, 0.798], ["In", 0.6782, 0.6562, 0.6557], ["O", 0.2104, 0.0445, 0.6849], ["Lu", 0.2137, 0.8867, 0.8661], ["O", 0.8847, 0.8053, 0.6728], ["Lu", 0.6743, 0.692, 0.82], ["O", 0.7281, 0.494, 0.6721], ["Lu", 0.1687, 0.1909, 0.6591], ["O", 0.9783, 0.2407, 0.7906], ["In", 0.0854, 0.4615, 0.7117], ["O", 0.1484, 0.8185, 0.6309], ["Lu", 0.319, 0.2586, 0.829], ["O", 0.6717, 0.3353, 0.9616], ["O", 0.6949, 0.1595, 0.7946], ["Lu", 0.97, 0.6677, 0.6556], ["O", 0.6738, 0.9857, 0.9115], ["In", 0.1709, 0.5068, 0.9388], ["O", 0.1523, 0.8496, 0.7235], ["Lu", 0.0605, 0.6178, 0.8199], ["In", 0.1861, 0.5136, 0.6495], ["In", 0.8272, 0.0868, 0.8132], ["O", 0.1598, 0.1233, 0.8026], ["O", 0.9056, 0.4986, 0.8524], ["O", 0.4017, 0.8968, 0.6856], ["O", 0.9876, 0.0905, 0.6871], ["O", 0.818, 0.0922, 0.8553], ["Lu", 0.5096, 0.8447, 0.9384], ["O", 0.3307, 0.5189, 0.9072], ["O", 0.483, 0.992, 0.6279], ["Lu", 0.3531, 0.0291, 0.7163], ["Lu", 0.7029, 0.3838, 0.8259], ["O", 0.2402, 0.6942, 0.8566], ["O", 0.051, 0.7469, 0.7816], ["O", 0.1483, 0.8474, 0.9598], ["O", 0.6766, 0.824, 0.6287], ["In", 0.8607, 0.6095, 0.8808], ["O", 0.3332, 0.6756, 0.9598], ["O", 0.0525, 0.3645, 0.8468], ["O", 0.5137, 0.4948, 0.6306], ["O", 0.3791, 0.9925, 0.9028], ["In", 0.8472, 0.3484, 0.9406], ["Lu", 0.5133, 0.8474, 0.652], ["In", 0.6714, 0.4964, 0.9373], ["Lu", 0.8673, 0.3194, 0.767], ["O", 0.9178, 0.9596, 0.9069], ["O", 0.7143, 0.9834, 0.7399], ["O", 0.3348, 0.1716, 0.6309], ["O", 0.4117, 0.9005, 0.7495], ["O", 0.0002, 0.276, 0.7354], ["O", 0.049, 0.7766, 0.8965], ["Lu", 0.5074, 0.3676, 0.7632], ["In", 0.1104, 0.206, 0.7654], ["O", 0.7262, 0.6582, 0.9055], ["O", 0.012, 0.51, 0.9622], ["O", 0.8232, 0.6501, 0.6257], ["O", 0.0287, 0.0339, 0.6289], ["O", 0.4986, 0.2905, 0.8072], ["Lu", 0.5361, 0.3301, 0.6485], ["In", 0.3292, 0.0052, 0.9436], ["O", 0.0012, 0.9985, 0.7522], ["O", 0.7107, 0.3745, 0.7478], ["O", 0.5008, 0.4899, 0.9602], ["O", 0.0517, 0.8049, 0.8352], ["In", 0.8301, 0.3062, 0.6492], ["O", 0.4161, 0.1495, 0.7546], ["Lu", 0.3175, 0.9847, 0.6529], ["O", 0.0115, 0.3765, 0.9098], ["In", 0.1943, 0.7338, 0.7523], ["O", 0.4889, 0.9896, 0.9624], ["O", 0.2851, 0.6096, 0.73], ["O", 0.8335, 0.1437, 0.6293], ["In", 0.4906, 0.191, 0.8831], ["O", 0.2493, 0.6562, 0.7952], ["O", 0.876, 0.4685, 0.7966], ["In", 0.7561, 0.9197, 0.8801], ["Lu", 0.8598, 0.5972, 0.7593], ["Lu", 0.3352, 0.3403, 0.9371], ["O", 0.3442, 0.6774, 0.6285], ["O", 0.3045, 0.1177, 0.86], ["In", 0.0428, 0.9147, 0.7983], ["O", 0.5008, 0.189, 0.6834], ["O", 0.5429, 0.6863, 0.7401], ["O", 0.1775, 0.3455, 0.9611], ["O", 0.0073, 0.5312, 0.7448], ["In", 0.8429, 0.0246, 0.9409], ["In", 0.48, 0.0591, 0.785], ["In", 0.0072, 0.9106, 0.7106], ["O", 0.2223, 0.403, 0.6848], ["In", 0.8424, 0.1218, 0.709], ["O", 0.5904, 0.7569, 0.8578], ["In", 0.8506, 0.9759, 0.6528], ["Lu", 0.5229, 0.8459, 0.717], ["O", 0.6757, 0.3068, 0.6251], ["Lu", 0.529, 0.5507, 0.8806], ["O", 0.3162, 0.3815, 0.7693], ["O", 0.8296, 0.6605, 0.9613], ["O", 0.3985, 0.9489, 0.8218], ["O", 0.8395, 0.7396, 0.7333], ["O", 0.3312, 0.1756, 0.9606]]}, "definitions": "The barrier for holes is the channel's valence edge less the insulator's, and that for electrons is the insulator's conduction edge less the channel's. By our own rule, the glass's valence edge passes over one filled level for every 20 anions, which in oxides usually puts it 0.2 to 0.7 eV under the highest, and with nitrogen can put it further. Its conduction edge passes over up to as many empty levels that are spread over fewer than ten atoms.", "run_times": ["r²SCAN and HSE06 on the channel's crystal (4 atoms): 11 s on 16 vCPUs (Intel Xeon).", "melt, quench and vibrations of the glass with PET-MAD, 6 runs (110 atoms): 2,014 to 2,132 s each on 4 vCPUs (AMD EPYC).", "r²SCAN relaxation of the glass in the DFT code, 6 runs (110 atoms): 348 to 1,799 s each on 16 vCPUs (Intel Xeon).", "levels of the glass in the DFT code, once with HSE06 and twice with dielectric-dependent PBE0, 6 runs (110 atoms): 777 to 2,196 s each on 16 vCPUs (Intel Xeon).", "melt and quench of the insulator on the channel with PET-MAD, 10 runs (292 atoms): 897 to 1,682 s each on 16 vCPUs (AMD EPYC, Intel Xeon).", "r²SCAN relaxation of the stack in the DFT code, 10 runs (382 atoms): 546 to 1,204 s each on 16 vCPUs (Intel Xeon)."]}